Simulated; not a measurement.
{"material": "Ir(111) on LaAlO₃(10−14) (rhombohedral perovskite structure)", "family": "metal films on oxides and halides", "design": {"metal": "Ir(111)", "substrate": "LaAlO3(10-14)"}, "interface": "Ir(111) on LaAlO₃(10−14) (rhombohedral perovskite structure)", "metal_structure": "fcc", "model": "A clean film on a clean face, at 0 K. It is strained to a common cell with at least six of its atoms to a layer, and never to a smaller one or a multiple of that, even where the two lattices match, so it usually meets the face at many different sites. The work of adhesion is the work to part them, or twice the metal's surface energy if that is less. The contact angle follows from it by the Young–Dupré equation.", "method": "r²SCAN+rVV10 with PAW at 450 eV, in the DFT code. The learned potential PET-MAD searched for the face's reconstruction and the film's placing, and DFT relaxed the lowest that it found, with the ceramic's lower half held and the film's outer layers rigid. There is no dipole correction. Each material's crystal and surface energy, and an insulator's band edges, were calculated once beforehand, and aren't among this design's timed runs.", "check_against_measurements": {"summary": "The work of adhesion was compared with published wetting, mostly read at second hand (Harding 1970, Ogino 1973, Li 1992, Gladkikh 2015, and others). Nearly all is of liquid drops, whose works were divided by 0.78, the median ratio of the liquids' measured tensions to the calculated surface energies. On 46 pairs, changes were 0.73 J/m² off, against 0.84 for predicting none, but changes of substrate alone were no better than predicting none, and Fe, Co and Ni on silica came out about 1 J/m² too low. So the least change is supported only for a change of metal. A single contact angle, fitted to all pairs, does better, at 0.60. Pairs that reacted in the laboratory were left out, though some are allowed here, such as Ti on MgO. The angle was not scored, and the height and the barrier are unchecked. Three pairs that were found later, on Y₂O₃ and BaTiO₃, were missed by 0.4 to 0.6 J/m², and leave those figures nearly as they are. Only 16 of the listed crystals were compared, so the rest are unchecked, as are films of Sb, Bi and compounds.", "properties": {"work of adhesion": {"bar": "missed, with an error in a change of 0.73 J/m² where at most 0.45 was allowed, and 73% of signs right where 80% were needed", "least_change_taken_as_resolved": "0.8 J/m²"}}, "failed": {"a work of adhesion's change between two substrates": "an error in a change of 0.68 J/m², against a bar of 0.45 and 0.60 for predicting no change"}}, "work_of_adhesion_J_per_m2": 1.36, "work_to_part_J_per_m2": 1.36, "work_to_part_before_sides_relax_J_per_m2": 1.63, "work_to_part_by_PET_MAD_J_per_m2": 0.93, "given_back_as_sides_relax_J_per_m2": {"film": 0.07, "ceramic": 0.19}, "contact_angle_degrees": 122, "metal_surface_energy_J_per_m2": 2.91, "ceramic_surface_energy_mean_of_both_faces_J_per_m2": 1.85, "first_layer_above_highest_ceramic_atom_angstrom": 2.02, "first_layer_to_nearest_ceramic_atom": {"Ir–O": {"least_angstrom": 2.04, "mean_angstrom": 2.84, "film_atoms": 20, "film_atoms_near_the_least": 6, "near_means_within_angstrom": 0.35}, "Ir–La": {"least_angstrom": 3.1, "mean_angstrom": 3.56, "film_atoms": 20, "film_atoms_near_the_least": 9, "near_means_within_angstrom": 0.35}, "Ir–Al": {"least_angstrom": 3.23, "mean_angstrom": 3.72, "film_atoms": 20, "film_atoms_near_the_least": 6, "near_means_within_angstrom": 0.35}}, "in_the_top_angstrom_of_a_cell_of_the_bare_face": "4 O and 2 La", "area_angstrom2": 121.5, "film_principal_strains": [-0.0134, -0.033], "angle_as_laid_between_film_shortest_in_plane_bond_and_face_shortest_repeat_degrees": 25.2, "k_mesh": [3, 2, 1], "electron_barrier_with_HSE06_edges_eV": 2.1, "ceramic_HSE06_gap_on_its_mesh_eV": 5.29, "barrier_range_over_the_middle_atoms_eV": 0.3, "barrier_definition": "The bulk's HSE06 conduction edge, lined up on the electrostatic potential at the slab's middle atoms, less the slab's r²SCAN+rVV10 Fermi level. The range is the span of those atoms' line-ups. That span is between single sites of a thin, relaxed slab, and isn't the mean's error. In 173 test designs the innermost atoms alone moved the mean by at most about 0.25 eV.", "bulk_HSE06_and_r2SCAN_edges_seconds_on_16_CPUs": 36, "crystals": ["LaAlO₃ is indexed in R-3c, with a = 5.353 Å, c = 13.077 Å, as DFT relaxed it. It started from the Crystallography Open Database's entry 1521190, which PET-MAD relaxed first."], "structure_relaxed_by_PET_MAD": {"cell_angstrom": [[-9.266, 0.0, 0.0], [0.011, -13.109, 0.0], [0.0, 0.0, 29.919]], "elements": ["O", "O", "O", "O", "O", "O", "La", "La", "La", "Al", "Al", "Al", "Al", "Al", "Al", "La", "La", "La", "O", "O", "O", "O", "O", "O", "O", "O", "O", "O", "O", "O", "O", "O", "O", "O", "O", "O", "La", "La", "La", "La", "La", "La", "Al", "Al", "Al", "Al", "Al", "Al", "O", "O", "O", "O", "O", "O", "O", "O", "O", "O", "O", "O", "O", "O", "O", "O", "O", "O", "La", "La", "La", "La", "La", "La", "Al", "Al", "Al", "Al", "Al", "Al", "O", "O", "O", "O", "O", "O", "O", "O", "O", "O", "O", "O", "O", "O", "O", "O", "O", "O", "La", "La", "La", "Al", "Al", "Al", "La", "La", "La", "Al", "Al", "Al", "O", "O", "O", "O", "O", "O", "O", "O", "O", "O", "O", "O", "Ir", "Ir", "Ir", "Ir", "Ir", "Ir", "Ir", "Ir", "Ir", "Ir", "Ir", "Ir", "Ir", "Ir", "Ir", "Ir", "Ir", "Ir", "Ir", "Ir", "Ir", "Ir", "Ir", "Ir", "Ir", "Ir", "Ir", "Ir", "Ir", "Ir", "Ir", "Ir", "Ir", "Ir", "Ir", "Ir", "Ir", "Ir", "Ir", "Ir", "Ir", "Ir", "Ir", "Ir", "Ir", "Ir", "Ir", "Ir", "Ir", "Ir", "Ir", "Ir", "Ir", "Ir", "Ir", "Ir", "Ir", "Ir", "Ir", "Ir", "Ir", "Ir", "Ir", "Ir", "Ir", "Ir", "Ir", "Ir", "Ir", "Ir", "Ir", "Ir", "Ir", "Ir", "Ir", "Ir", "Ir", "Ir", "Ir", "Ir"], "positions_angstrom": [[-8.274, -7.912, 5.5], [-5.181, -12.282, 5.5], [-2.1, -3.542, 5.5], [-0.94, -11.727, 5.5], [-7.125, -2.988, 5.5], [-4.033, -7.357, 5.5], [0.005, -9.826, 6.442], [-6.18, -1.087, 6.442], [-3.088, -5.456, 6.442], [-0.106, -12.923, 6.59], [-6.291, -4.184, 6.59], [-3.198, -8.553, 6.59], [-6.032, -11.097, 6.59], [-2.95, -2.358, 6.59], [-9.124, -6.727, 6.59], [-6.166, -7.653, 6.442], [-3.074, -12.022, 6.442], [-9.259, -3.283, 6.442], [-1.509, -7.679, 6.476], [-7.683, -12.048, 6.476], [-4.602, -3.309, 6.476], [-4.646, -9.794, 6.476], [-1.564, -1.055, 6.476], [-7.738, -5.425, 6.476], [-7.026, -9.774, 7.612], [-3.945, -1.035, 7.612], [-0.852, -5.405, 7.612], [-5.375, -5.561, 7.612], [-2.282, -9.931, 7.612], [-8.467, -1.192, 7.612], [-8.512, -7.495, 8.087], [-5.419, -11.865, 8.087], [-2.338, -3.126, 8.087], [-0.627, -12.09, 8.087], [-6.812, -3.35, 8.087], [-3.719, -7.72, 8.087], [-4.611, -9.821, 9.212], [-1.53, -1.082, 9.212], [-7.704, -5.452, 9.212], [-7.697, -12.007, 9.212], [-4.616, -3.268, 9.212], [-1.523, -7.638, 9.212], [-7.697, -8.734, 9.183], [-4.604, -13.104, 9.183], [-1.523, -4.365, 9.183], [-1.524, -10.909, 9.183], [-7.71, -2.17, 9.183], [-4.617, -6.54, 9.183], [-6.096, -7.725, 9.175], [-3.004, -12.094, 9.175], [-9.189, -3.355, 9.175], [-0.04, -9.735, 9.175], [-6.226, -0.996, 9.175], [-3.133, -5.365, 9.175], [-5.511, -5.448, 10.459], [-2.418, -9.818, 10.459], [-8.604, -1.079, 10.459], [-6.965, -9.94, 10.459], [-3.884, -1.201, 10.459], [-0.791, -5.57, 10.459], [-8.339, -7.633, 10.608], [-5.246, -12.002, 10.608], [-2.165, -3.263, 10.608], [-0.699, -11.88, 10.608], [-6.884, -3.141, 10.608], [-3.792, -7.511, 10.608], [-9.208, -9.804, 11.836], [-6.154, -1.074, 11.824], [-3.09, -5.449, 11.838], [-6.145, -7.638, 11.832], [-3.047, -11.998, 11.826], [-9.248, -3.26, 11.825], [-9.228, -13.098, 11.879], [-6.164, -4.367, 11.885], [-3.038, -8.728, 11.888], [-6.131, -10.898, 11.887], [-3.069, -2.164, 11.881], [-9.254, -6.532, 11.886], [-1.443, -7.724, 11.884], [-7.614, -12.084, 11.894], [-4.553, -3.357, 11.895], [-4.637, -9.727, 11.89], [-1.583, -0.984, 11.877], [-7.783, -5.349, 11.883], [-7.007, -9.708, 12.993], [-3.965, -0.998, 12.998], [-0.895, -5.388, 13.037], [-5.386, -5.628, 12.991], [-2.224, -9.947, 13.03], [-8.438, -1.224, 12.997], [-0.584, -12.113, 13.448], [-6.816, -3.354, 13.453], [-3.675, -7.716, 13.511], [-8.502, -7.475, 13.501], [-5.389, -11.841, 13.455], [-2.342, -3.082, 13.442], [-4.501, -9.817, 14.667], [-1.515, -1.058, 14.656], [-7.79, -5.396, 14.655], [-7.567, -8.83, 14.47], [-4.53, -0.062, 14.425], [-1.53, -4.412, 14.421], [-7.629, -12.03, 14.631], [-4.632, -3.229, 14.639], [-1.476, -7.651, 14.692], [-1.499, -10.852, 14.418], [-7.768, -2.084, 14.426], [-4.713, -6.424, 14.468], [-6.087, -7.686, 14.558], [-2.99, -12.047, 14.464], [-9.222, -3.304, 14.474], [-9.175, -9.802, 14.466], [-6.177, -1.027, 14.467], [-3.187, -5.328, 14.461], [-5.644, -5.21, 15.521], [-2.223, -9.768, 15.644], [-8.584, -0.94, 15.568], [-6.674, -10.07, 15.524], [-3.74, -1.22, 15.572], [-0.846, -5.526, 15.646], [-15.402, -2.395, 17.784], [-10.766, -2.405, 17.802], [-8.431, -3.699, 17.801], [-15.373, -5.025, 17.53], [-13.066, -3.716, 17.824], [-10.735, -5.025, 17.579], [-8.43, -6.324, 17.828], [-15.401, -7.634, 17.795], [-13.072, -6.328, 17.798], [-10.77, -7.636, 17.873], [-8.487, -8.924, 17.798], [-15.447, -10.236, 17.531], [-13.115, -8.924, 17.834], [-10.821, -10.233, 17.565], [-8.488, -11.554, 17.821], [-15.43, 0.243, 17.792], [-13.119, -11.57, 17.799], [-10.79, 0.253, 17.804], [-8.473, -1.076, 17.618], [-13.098, -1.084, 17.623], [-16.224, -1.08, 19.979], [-11.586, -1.081, 19.981], [-9.242, -2.376, 19.99], [-16.18, -3.713, 19.961], [-13.876, -2.384, 19.989], [-11.541, -3.722, 19.979], [-9.247, -5.004, 20.009], [-16.195, -6.31, 19.984], [-13.886, -5.01, 20.01], [-11.565, -6.31, 20.018], [-9.242, -7.636, 20.035], [-16.204, -8.953, 20.0], [-13.884, -7.633, 20.016], [-11.573, -8.949, 20.033], [-9.283, -10.256, 19.982], [-16.195, -11.56, 19.988], [-13.915, -10.263, 19.967], [-11.563, -11.555, 19.996], [-9.255, 0.224, 19.997], [-13.883, 0.217, 19.983], [-7.721, 0.233, 22.205], [-12.354, 0.233, 22.205], [-10.036, -1.078, 22.205], [-7.719, -2.389, 22.205], [-14.67, -1.078, 22.205], [-12.352, -2.389, 22.205], [-10.034, -3.7, 22.205], [-7.717, -5.01, 22.205], [-14.668, -3.7, 22.205], [-12.35, -5.01, 22.205], [-10.032, -6.321, 22.205], [-7.714, -7.632, 22.205], [-14.665, -6.321, 22.205], [-12.348, -7.632, 22.205], [-10.03, -8.943, 22.205], [-7.712, -10.254, 22.205], [-14.663, -8.943, 22.205], [-12.345, -10.254, 22.205], [-10.028, -11.565, 22.205], [-14.661, -11.565, 22.205], [-15.441, -2.389, 24.419], [-10.808, -2.389, 24.419], [-8.49, -3.7, 24.419], [-15.438, -5.01, 24.419], [-13.123, -3.7, 24.419], [-10.805, -5.01, 24.419], [-8.488, -6.321, 24.419], [-15.436, -7.632, 24.419], [-13.121, -6.321, 24.419], [-10.803, -7.632, 24.419], [-8.485, -8.943, 24.419], [-15.434, -10.254, 24.419], [-13.119, -8.943, 24.419], [-10.801, -10.254, 24.419], [-8.483, -11.565, 24.419], [-15.443, 0.233, 24.419], [-13.116, -11.565, 24.419], [-10.81, 0.233, 24.419], [-8.492, -1.078, 24.419], [-13.125, -1.078, 24.419]]}, "structure_relaxed_by_DFT": {"cell_angstrom": [[-9.266, 0.0, 0.0], [0.011, -13.109, 0.0], [0.0, 0.0, 29.919]], "elements": ["O", "O", "O", "O", "O", "O", "La", "La", "La", "Al", "Al", "Al", "Al", "Al", "Al", "La", "La", "La", "O", "O", "O", "O", "O", "O", "O", "O", "O", "O", "O", "O", "O", "O", "O", "O", "O", "O", "La", "La", "La", "La", "La", "La", "Al", "Al", "Al", "Al", "Al", "Al", "O", "O", "O", "O", "O", "O", "O", "O", "O", "O", "O", "O", "O", "O", "O", "O", "O", "O", "La", "La", "La", "La", "La", "La", "Al", "Al", "Al", "Al", "Al", "Al", "O", "O", "O", "O", "O", "O", "O", "O", "O", "O", "O", "O", "O", "O", "O", "O", "O", "O", "La", "La", "La", "Al", "Al", "Al", "La", "La", "La", "Al", "Al", "Al", "O", "O", "O", "O", "O", "O", "O", "O", "O", "O", "O", "O", "Ir", "Ir", "Ir", "Ir", "Ir", "Ir", "Ir", "Ir", "Ir", "Ir", "Ir", "Ir", "Ir", "Ir", "Ir", "Ir", "Ir", "Ir", "Ir", "Ir", "Ir", "Ir", "Ir", "Ir", "Ir", "Ir", "Ir", "Ir", "Ir", "Ir", "Ir", "Ir", "Ir", "Ir", "Ir", "Ir", "Ir", "Ir", "Ir", "Ir", "Ir", "Ir", "Ir", "Ir", "Ir", "Ir", "Ir", "Ir", "Ir", "Ir", "Ir", "Ir", "Ir", "Ir", "Ir", "Ir", "Ir", "Ir", "Ir", "Ir", "Ir", "Ir", "Ir", "Ir", "Ir", "Ir", "Ir", "Ir", "Ir", "Ir", "Ir", "Ir", "Ir", "Ir", "Ir", "Ir", "Ir", "Ir", "Ir", "Ir"], "positions_angstrom": [[-8.274, -7.912, 5.5], [-5.181, -12.282, 5.5], [-2.1, -3.542, 5.5], [-0.94, -11.727, 5.5], [-7.125, -2.988, 5.5], [-4.033, -7.357, 5.5], [0.005, -9.826, 6.442], [-6.18, -1.087, 6.442], [-3.088, -5.456, 6.442], [-0.106, -12.923, 6.59], [-6.291, -4.184, 6.59], [-3.198, -8.553, 6.59], [-6.032, -11.097, 6.59], [-2.95, -2.358, 6.59], [-9.124, -6.727, 6.59], [-6.166, -7.653, 6.442], [-3.074, -12.022, 6.442], [-9.259, -3.283, 6.442], [-1.509, -7.679, 6.476], [-7.683, -12.048, 6.476], [-4.602, -3.309, 6.476], [-4.646, -9.794, 6.476], [-1.564, -1.055, 6.476], [-7.738, -5.425, 6.476], [-7.026, -9.774, 7.612], [-3.945, -1.035, 7.612], [-0.852, -5.405, 7.612], [-5.375, -5.561, 7.612], [-2.282, -9.931, 7.612], [-8.467, -1.192, 7.612], [-8.512, -7.495, 8.087], [-5.419, -11.865, 8.087], [-2.338, -3.126, 8.087], [-0.627, -12.09, 8.087], [-6.812, -3.35, 8.087], [-3.719, -7.72, 8.087], [-4.611, -9.821, 9.212], [-1.53, -1.082, 9.212], [-7.704, -5.452, 9.212], [-7.697, -12.007, 9.212], [-4.616, -3.268, 9.212], [-1.523, -7.638, 9.212], [-7.697, -8.734, 9.183], [-4.604, -13.104, 9.183], [-1.523, -4.365, 9.183], [-1.524, -10.909, 9.183], [-7.71, -2.17, 9.183], [-4.617, -6.54, 9.183], [-6.096, -7.725, 9.175], [-3.004, -12.094, 9.175], [-9.189, -3.355, 9.175], [-0.04, -9.735, 9.175], [-6.226, -0.996, 9.175], [-3.133, -5.365, 9.175], [-5.511, -5.448, 10.459], [-2.418, -9.818, 10.459], [-8.604, -1.079, 10.459], [-6.965, -9.94, 10.459], [-3.884, -1.201, 10.459], [-0.791, -5.57, 10.459], [-8.339, -7.633, 10.608], [-5.246, -12.002, 10.608], [-2.165, -3.263, 10.608], [-0.699, -11.88, 10.608], [-6.884, -3.141, 10.608], [-3.792, -7.511, 10.608], [-9.202, -9.803, 11.847], [-6.156, -1.073, 11.828], [-3.095, -5.452, 11.848], [-6.146, -7.636, 11.85], [-3.044, -12.002, 11.828], [-9.25, -3.255, 11.828], [-9.228, -13.095, 11.879], [-6.164, -4.362, 11.885], [-3.037, -8.723, 11.881], [-6.132, -10.898, 11.886], [-3.069, -2.162, 11.879], [-9.256, -6.534, 11.879], [-1.444, -7.722, 11.87], [-7.618, -12.079, 11.883], [-4.55, -3.36, 11.886], [-4.636, -9.726, 11.881], [-1.584, -0.98, 11.865], [-7.786, -5.346, 11.876], [-6.994, -9.705, 13.001], [-3.96, -0.992, 12.991], [-0.899, -5.392, 13.033], [-5.398, -5.619, 13.004], [-2.216, -9.932, 13.029], [-8.442, -1.218, 12.995], [-0.587, -12.108, 13.441], [-6.816, -3.348, 13.432], [-3.687, -7.707, 13.486], [-8.501, -7.482, 13.481], [-5.392, -11.839, 13.435], [-2.343, -3.078, 13.436], [-4.489, -9.816, 14.618], [-1.517, -1.057, 14.647], [-7.8, -5.401, 14.612], [-7.557, -8.838, 14.484], [-4.538, -0.057, 14.409], [-1.532, -4.408, 14.404], [-7.632, -12.029, 14.629], [-4.638, -3.224, 14.629], [-1.484, -7.643, 14.67], [-1.499, -10.846, 14.407], [-7.766, -2.083, 14.414], [-4.726, -6.411, 14.486], [-6.096, -7.676, 14.56], [-3.002, -12.031, 14.438], [-9.219, -3.306, 14.446], [-9.162, -9.81, 14.46], [-6.18, -1.022, 14.43], [-3.197, -5.32, 14.442], [-5.686, -5.19, 15.533], [-2.209, -9.771, 15.636], [-8.577, -0.949, 15.556], [-6.625, -10.078, 15.531], [-3.752, -1.206, 15.551], [-0.858, -5.506, 15.632], [-15.419, -2.404, 17.664], [-10.777, -2.415, 17.679], [-8.44, -3.706, 17.688], [-15.37, -5.031, 17.565], [-13.063, -3.721, 17.707], [-10.744, -5.035, 17.575], [-8.446, -6.347, 17.71], [-15.405, -7.639, 17.699], [-13.082, -6.351, 17.677], [-10.773, -7.639, 17.766], [-8.496, -8.932, 17.69], [-15.465, -10.251, 17.558], [-13.125, -8.934, 17.716], [-10.828, -10.239, 17.581], [-8.5, -11.564, 17.705], [-15.423, 0.228, 17.67], [-13.123, -11.58, 17.687], [-10.798, 0.239, 17.683], [-8.476, -1.081, 17.598], [-13.104, -1.094, 17.589], [-16.211, -1.088, 19.862], [-11.571, -1.09, 19.86], [-9.246, -2.392, 19.875], [-16.186, -3.715, 19.859], [-13.88, -2.399, 19.87], [-11.546, -3.722, 19.877], [-9.24, -5.016, 19.89], [-16.194, -6.32, 19.873], [-13.875, -5.022, 19.89], [-11.562, -6.318, 19.905], [-9.25, -7.642, 19.929], [-16.206, -8.958, 19.885], [-13.889, -7.641, 19.898], [-11.573, -8.958, 19.927], [-9.276, -10.261, 19.867], [-16.205, -11.577, 19.869], [-13.903, -10.269, 19.858], [-11.572, -11.571, 19.88], [-9.258, 0.218, 19.894], [-13.888, 0.213, 19.881], [-7.719, 0.223, 22.108], [-12.352, 0.223, 22.108], [-10.034, -1.088, 22.108], [-7.717, -2.398, 22.108], [-14.668, -1.088, 22.108], [-12.35, -2.398, 22.108], [-10.032, -3.709, 22.108], [-7.715, -5.02, 22.108], [-14.666, -3.709, 22.108], [-12.348, -5.02, 22.108], [-10.03, -6.331, 22.108], [-7.712, -7.642, 22.108], [-14.663, -6.331, 22.108], [-12.346, -7.642, 22.108], [-10.028, -8.953, 22.108], [-7.71, -10.264, 22.108], [-14.661, -8.953, 22.108], [-12.343, -10.264, 22.108], [-10.026, -11.574, 22.108], [-14.659, -11.574, 22.108], [-15.439, -2.398, 24.322], [-10.806, -2.398, 24.322], [-8.488, -3.709, 24.322], [-15.436, -5.02, 24.322], [-13.121, -3.709, 24.322], [-10.803, -5.02, 24.322], [-8.486, -6.331, 24.322], [-15.434, -7.642, 24.322], [-13.119, -6.331, 24.322], [-10.801, -7.642, 24.322], [-8.483, -8.953, 24.322], [-15.432, -10.264, 24.322], [-13.117, -8.953, 24.322], [-10.799, -10.264, 24.322], [-8.481, -11.574, 24.322], [-15.441, 0.223, 24.322], [-13.114, -11.574, 24.322], [-10.808, 0.223, 24.322], [-8.49, -1.088, 24.322], [-13.123, -1.088, 24.322]]}, "run_times": ["search of a film's placings with PET-MAD (200 atoms): 112 s on 16 vCPUs (Intel Xeon).", "r²SCAN+rVV10 relaxation of a slab, 5 runs (80 to 200 atoms): 50 to 985 s each on 16 vCPUs (AMD EPYC, Intel Xeon).", "r²SCAN+rVV10 levels of a slab (200 atoms): 194 s on 16 vCPUs (AMD EPYC)."]}